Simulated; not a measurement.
{"formula": "Cr3Rh5", "space_group": "Amm2", "property": "relaxed structure and formation energy", "method": {"name": "r²SCAN", "program": "dft", "known_error": "On magnetic metals in our tests, it missed measured formation enthalpies by 0.08 eV per atom and volumes by 2% on average. Its competing phases and elements may have used any of our builds. Put on one zero, their energies agreed within 0.13 meV per atom in nine of ten, but about one magnetic run in fifty ended in another state."}, "notes": ["A learned potential took the relaxation's first steps, and DFT finished it. No distortion of lower symmetry was looked for, except any that an order of spins or orbitals brings, so the crystal may be unstable against one.", "In our tests the cohesive energies of 22 transition metals missed by 0.4 eV per atom on average, and a compound carries its elements' errors in proportion.", "The states at the Fermi level are averaged over about 0.1 eV.", "A label such as Cr1 counts that element's sites, in the structure's order.", "The formation energy is relative to antiferromagnetic bcc Cr and fcc Rh.", "Our list of phases has no other structure of this formula, so none was compared.", "r²SCAN puts the magnetic metals Cr, Fe and Co too low in energy beside many of their compounds, so one that has been made can seem unstable, most of all where that element is among its competing phases. In our tests, the formation energies of CoSb, Co₂P, Zr₂Co, HfCo₂, FeGe, FeSi and Cr₃Si lay about 0.1 to 0.2 eV per atom above measured ones, but those of Pt's alloys with Cr or Fe (CrPt₃, FePt, FePt₃ and Fe₃Pt) lay about as far below.", "r²SCAN can give a metal moments that are too large, or that the real one lacks, and can choose the wrong order.", "r²SCAN's large moments on Cr made several metals' volumes over 5% too large in our tests."], "values": {"formation_energy_eV_per_atom": -0.152, "energy_above_hull_meV_per_atom": 5, "cohesive_energy_eV_per_atom": 4.86, "band_gap_eV": 0.0, "states_at_fermi_level_per_eV_per_atom": 0.8, "unenhanced_sommerfeld_coefficient_mJ_per_K2_per_mol_of_atoms": 1.88, "density_g_per_cm3": 10.28, "volume_Å3_per_atom": 13.54, "magnetic_order": "ferrimagnetic", "kind_of_order_is_decided_in_this_method": true, "net_moment_μB_per_formula_unit": 1.77, "dimensions_of_bonding": 3, "is_polar": true, "nearest_neighbours_Å": {"Cr–Rh": 2.64, "Rh–Rh": 2.65}, "neighbours": {"Cr1": "8 Rh (4 at 2.65, 2 at 2.68 and 2 at 2.70 Å) and 4 Cr at 2.70 Å [anticuboctahedron]", "Cr2": "10 Rh (4 at 2.65, 4 at 2.66 and 2 at 2.72 Å) and 2 Cr at 2.70 Å [anticuboctahedron]", "Cr3": "10 Rh at 2.64 to 2.71 Å and 2 Cr at 2.70 Å [anticuboctahedron]", "Rh1": "8 Rh (4 at 2.65, 2 at 2.67 and 2 at 2.70 Å) and 4 Cr (2 at 2.66 and 2 at 2.70 Å) [anticuboctahedron]", "Rh2": "6 Cr at 2.64 to 2.72 Å and 6 Rh (2 at 2.65, 2 at 2.68 and 2 at 2.70 Å) [anticuboctahedron]", "Rh3": "6 Cr (4 at 2.65, 1 at 2.66 and 1 at 2.71 Å) and 6 Rh at 2.67 to 2.72 Å [anticuboctahedron]"}, "lowest_mixture_of_other_formulas": [{"formula": "CrRh3", "space_group": "Pm-3m", "share_of_atoms": 0.5, "formation_energy_eV_per_atom": -0.155, "structure_is_from": "the Materials Project"}, {"formula": "CrRh", "space_group": "Pmma", "share_of_atoms": 0.5, "formation_energy_eV_per_atom": -0.159, "structure_is_by_analogy": true}], "energy_above_that_mixture_meV_per_atom": 5}, "structure": {"cell": {"a": 4.315, "b": 5.407, "c": 9.286}, "sites": [["Cr", "2a", 0, 0, -0.0051], ["Cr", "2a", 0, 0, 0.5], ["Cr", "2b", 0.5, 0, 0.1703], ["Rh", "2b", 0.5, 0, 0.6669], ["Rh", "4d", 0, 0.25, 0.2462], ["Rh", "4e", 0.5, 0.248, 0.418]], "relaxed_in": "r²SCAN", "before_relaxation": {"source": "a calculated one, made by putting other elements into a structure from the Materials Project or the Crystallography Open Database and relaxing it with the learned potential PET-OMat", "space_group": "Amm2", "cell": {"a": 4.238, "b": 5.352, "c": 9.29}, "sites": [["Cr", "2a", 0, 0, 0], ["Cr", "2a", 0, 0, 0.4992], ["Cr", "2b", 0.5, 0, 0.1619], ["Rh", "2b", 0.5, 0, 0.6622], ["Rh", "4d", 0, 0.2467, 0.2427], ["Rh", "4e", 0.5, 0.2497, 0.4178]]}}, "notes_on_the_results": {"notes": ["The hull is built from a list of measured and predicted phases of these elements, in the same method. Most of those were relaxed by a learned potential and then loosely by DFT, which in a few left the potential's cell as it was. Where a further search of such a phase's structure and magnetic order ended lower and lowers the hull, that result counts.", "The relaxed crystal is itself among the listed phases, one built by analogy with a form of V₃Rh₅."]}, "run_times": {"relaxation_and_ground_state": ["The learned potential PET-OMat, first guess at the structure, which DFT may not use (8 atoms): 12 s on 4 vCPUs (AMD EPYC).", "r²SCAN single point, 2 runs (8 atoms, spin-polarised): 40 s (96 k-points) and 61 s (300 k-points, light settings) on 4 vCPUs (AMD EPYC).", "r²SCAN relaxation, 5 runs (spin-polarised): from 18 s (8 atoms, 360 k-points, 6 steps) to 42 s (16 atoms, 180 k-points, 6 steps) on 16 vCPUs (AMD EPYC), summing to 2.1 min.", "r²SCAN single point, 7 runs (8 atoms, light settings): from 11 s (300 k-points) to 22 s (336 k-points, spin-polarised) on 4 vCPUs (AMD EPYC), summing to 2.2 min.", "r²SCAN single point, 16 runs (spin-polarised): from 11 s to 29 s (both of those: 16 atoms, 150 k-points, light settings) on 16 vCPUs (AMD EPYC), summing to 5.6 min.", "r²SCAN single point with band energies (8 atoms, 864 k-points, bands at 317 k-points, spin-polarised): 31 s on 16 vCPUs (AMD EPYC).", "Together these used 2.5 vCPU-hours."]}}